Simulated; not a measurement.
{"formula": "ScAs3S6", "space_group": "P2_1/m", "property": "dielectric response", "method": {"name": "r²SCAN perturbation theory for the field, and r²SCAN+rVV10 finite displacements for the vibrations, at 0 K", "program": "dft", "known_error": "In our tests against measurements, in r²SCAN, electronic permittivities over 5, in transition metals' compounds, were typically 16% too high (12 crystals)."}, "notes": ["In our tests on crystals that have gaps under 1.5 eV and no Pb or Bi, the electronic permittivity was up to 40% off.", "The indices and the reflectance, at normal incidence, hold well below the gap and above the vibrations, and the polarisability is by Clausius and Mossotti's relation. A single permittivity is a mean over directions, and the single index and the reflectance follow from the mean electronic permittivity. The principal indices are listed lowest first, and the birefringence is their spread.", "Tensors have x along a and y in the plane of a and b, and a Born tensor is that of the atom at its site's listed position, with a row for each direction of the field. An element's sites are numbered in the structure's order.", "The listed frequencies are harmonic, at Γ and transverse, with each degenerate set given once, and a negative one is imaginary. Stability away from Γ wasn't calculated."], "caution": "Some of these results are doubtful; see the notes after them.", "structure": {"cell": {"a": 10.921, "b": 3.531, "c": 11.407, "beta": 101.94}, "sites": [["Sc", "2e", 0.1827, 0.25, 0.0266], ["As", "2e", 0.3308, 0.25, 0.426], ["As", "2e", 0.6021, 0.25, 0.1546], ["As", "2e", 0.9607, 0.25, 0.72], ["S", "2e", 0.1191, 0.25, 0.4318], ["S", "2e", 0.2558, 0.25, 0.7905], ["S", "2e", 0.6226, 0.25, 0.4379], ["S", "2e", 0.6296, 0.25, 0.9642], ["S", "2e", 0.7835, 0.25, 0.7922], ["S", "2e", 0.9636, 0.25, 0.1042]], "relaxed_in": "r²SCAN+rVV10", "starting_structure": "a guess, made by putting other elements into a known structure and scaling its cell"}, "values": {"static_permittivity": null, "electronic_permittivity": 9.68, "ionic_permittivity": null, "refractive_index": 3.11, "principal_refractive_indices": [2.698, 3.179, 3.412], "birefringence": 0.715, "reflectance_below_the_gap": 0.264, "electronic_polarisability_Å3_per_formula_unit": 38.2, "static_permittivity_tensor": null, "electronic_permittivity_tensor": [[8.56, 0, 1.41], [0, 11.6, 0], [1.41, 0, 8.82]], "born_charges_e": [{"site": "Sc", "mean": 3.8, "tensor": [[4.22, 0, -0.26], [0, 4.22, 0], [0.05, 0, 2.95]]}, {"site": "As1", "mean": 3.11, "tensor": [[3.42, 0, 1.02], [0, 4.16, 0], [2.93, 0, 1.76]]}, {"site": "As2", "mean": 2.57, "tensor": [[1.6, 0, 0.7], [0, 3.64, 0], [0.3, 0, 2.48]]}, {"site": "As3", "mean": 4.1, "tensor": [[2.25, 0, 2.08], [0, 6.2, 0], [1.3, 0, 3.85]]}, {"site": "S1", "mean": -2.37, "tensor": [[-2.5, 0, -0.72], [0, -3.13, 0], [-2.16, 0, -1.49]]}, {"site": "S2", "mean": -1.68, "tensor": [[-1.09, 0, -0.15], [0, -2.98, 0], [-0.07, 0, -0.97]]}, {"site": "S3", "mean": -2.24, "tensor": [[-1.37, 0, -0.72], [0, -3.76, 0], [-1.27, 0, -1.58]]}, {"site": "S4", "mean": -2.09, "tensor": [[-2.74, 0, -0.14], [0, -1.93, 0], [0.14, 0, -1.61]]}, {"site": "S5", "mean": -1.91, "tensor": [[-1.15, 0, -0.25], [0, -2.09, 0], [0.05, 0, -2.49]]}, {"site": "S6", "mean": -3.3, "tensor": [[-2.66, 0, -1.56], [0, -4.34, 0], [-1.27, 0, -2.91]]}], "infrared_active_frequencies_cm-1": [-16, 43, 62, 76, 93, 109, 116, 132, 150, 163, 174, 180, 194, 207, 224, 229, 242, 253, 255, 262, 273, 298, 324, 359, 372, 381, 392], "permittivity_that_each_adds": null, "other_optical_frequencies_cm-1": [14, 58, 70, 73, 75, 81, 95, 97, 139, 139, 154, 167, 168, 172, 200, 210, 213, 232, 248, 252, 259, 262, 266, 277, 303, 335, 357, 366, 378, 390], "highest_polar_longitudinal_frequency_cm-1": 393}, "ground_state": {"method": "r²SCAN+rVV10", "program": "dft", "energy_above_hull_meV_per_atom": 63, "magnetic_order": "none"}, "notes_on_the_results": {"notes": ["The least direct gap is only 0.76 eV in r²SCAN+rVV10, whose gaps are usually too narrow, so the electronic permittivity and the figures that grow with it may be too large. In our tests r²SCAN's ε∞ was 7% above measurement in GaAs, but 29% in Cu₂O, whose band edge has d states.", "The static permittivity is too unsure to count as a result. A polar vibration, at 16i cm⁻¹, is too near zero to tell whether the crystal would distort, since for such a vibration a real frequency under 20 cm⁻¹ can't be told from an imaginary one. From the electrons and the real vibrations alone, the static permittivity would be 30.1 along b, and from 10.5 to 32.2 in the plane of a and c, with a mean of 24.3. That leaves out a polar vibration that came out imaginary or at zero, so a real crystal's value may be far higher for a field along that vibration's dipole.", "The lowest optical vibration's kinetic energy is 89% As and 10% S, and the highest one's 78% S and 21% As.", "By site, the lowest vibration's kinetic energy is 80% As3.", "The structure's symmetry forbids piezoelectricity.", "The remaining notes are on the crystal's structure and ground state.", "At its size, the gap in r²SCAN+rVV10 is typically 20 to 40% too narrow, by our tests, and can be under half the real one."]}, "run_times": {"this_property": ["r²SCAN+rVV10 finite-difference Γ-point phonons with their ground state, 2 runs (20 atoms): 6.3 min (96 k-points) and 23 min (378 k-points) on 16 vCPUs (AMD EPYC).", "r²SCAN DFPT permittivity and Born charges with their ground state (20 atoms, 96 k-points, further k-points of its own for the field's response): 2.8 min on 16 vCPUs (AMD EPYC).", "Together these used 8.5 vCPU-hours."]}}